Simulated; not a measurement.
{"formula": "Ca3ZnAl4O10", "space_group": "Pca2_1", "property": "electric field gradients and quadrupole couplings", "method": {"name": "r²SCAN", "program": "dft", "known_error": "In our tests on 74 crystals, 83 quadrupole couplings of various elements lay typically 10% from the measured ones, and within 25% four times in five, though small ones can be far off."}, "notes": ["The gradients are for atoms at rest. Vzz is the tensor's principal value of largest size. A coupling is the size of eQVzz/h, for the isotope's tabulated quadrupole moment Q (Stone, IAEA, INDC(NDS)-0833, 2021). A site's number counts its element's sites in the structure's order.", "The remaining notes are on the crystal's structure and ground state.", "The gap in r²SCAN is typically 20 to 30% too narrow, by our tests."], "caution": "Some of these results are doubtful; see the notes after them.", "values": {"sites": {"Ca1": {"Vzz_1e21_V_per_m2": -3.44, "asymmetry": 0.7, "isotope": "43Ca", "quadrupole_coupling_size_MHz": 3.4, "highest_NQR_line_MHz": 0.69}, "Ca2": {"Vzz_1e21_V_per_m2": -3.47, "asymmetry": 0.42, "isotope": "43Ca", "quadrupole_coupling_size_MHz": 3.42, "highest_NQR_line_MHz": 0.72}, "Ca3": {"Vzz_1e21_V_per_m2": -1.81, "asymmetry": 0.34, "isotope": "43Ca", "quadrupole_coupling_size_MHz": 1.78, "highest_NQR_line_MHz": 0.378}, "Zn": {"Vzz_1e21_V_per_m2": 4.39, "asymmetry": 0.84, "isotope": "67Zn", "quadrupole_coupling_size_MHz": 13.0, "highest_NQR_line_MHz": 3.52}, "Al1": {"Vzz_1e21_V_per_m2": -1.37, "asymmetry": 0.49, "Vzz_axis": "at 19° to its shortest bond (to O)", "isotope": "27Al", "quadrupole_coupling_size_MHz": 4.87, "highest_NQR_line_MHz": 1.4}, "Al2": {"Vzz_1e21_V_per_m2": 1.1, "asymmetry": 0.56, "Vzz_axis": "at 72° to its shortest bond (to O)", "isotope": "27Al", "quadrupole_coupling_size_MHz": 3.88, "highest_NQR_line_MHz": 1.1}, "Al3": {"Vzz_1e21_V_per_m2": -2.21, "asymmetry": 0.25, "Vzz_axis": "along b (towards a neighbouring O)", "isotope": "27Al", "quadrupole_coupling_size_MHz": 7.82, "highest_NQR_line_MHz": 2.32}, "Al4": {"Vzz_1e21_V_per_m2": -0.76, "asymmetry": 0.19, "Vzz_axis": "at 13° to its shortest bond (to O)", "isotope": "27Al", "quadrupole_coupling_size_MHz": 2.68, "highest_NQR_line_MHz": 0.799}, "O1": {"Vzz_1e21_V_per_m2": 5.44, "asymmetry": 0.57, "isotope": "17O", "quadrupole_coupling_size_MHz": 3.37, "highest_NQR_line_MHz": 0.957}, "O2": {"Vzz_1e21_V_per_m2": -2.92, "asymmetry": 0.96, "isotope": "17O", "quadrupole_coupling_size_MHz": 1.81, "highest_NQR_line_MHz": 0.482}, "O3": {"Vzz_1e21_V_per_m2": 2.91, "asymmetry": 0.16, "isotope": "17O", "quadrupole_coupling_size_MHz": 1.8, "highest_NQR_line_MHz": 0.537}, "O4": {"Vzz_1e21_V_per_m2": 2.51, "asymmetry": 0.92, "isotope": "17O", "quadrupole_coupling_size_MHz": 1.55, "highest_NQR_line_MHz": 0.416}, "O5": {"Vzz_1e21_V_per_m2": 4.15, "asymmetry": 0.72, "isotope": "17O", "quadrupole_coupling_size_MHz": 2.57, "highest_NQR_line_MHz": 0.712}, "O6": {"Vzz_1e21_V_per_m2": 1.2, "asymmetry": 0.16, "isotope": "17O", "quadrupole_coupling_size_MHz": 0.745, "highest_NQR_line_MHz": 0.222}, "O7": {"Vzz_1e21_V_per_m2": -1.74, "asymmetry": 0.76, "isotope": "17O", "quadrupole_coupling_size_MHz": 1.08, "highest_NQR_line_MHz": 0.297}, "O8": {"Vzz_1e21_V_per_m2": 3.29, "asymmetry": 0.64, "isotope": "17O", "quadrupole_coupling_size_MHz": 2.03, "highest_NQR_line_MHz": 0.571}, "O9": {"Vzz_1e21_V_per_m2": -1.78, "asymmetry": 0.93, "isotope": "17O", "quadrupole_coupling_size_MHz": 1.1, "highest_NQR_line_MHz": 0.295}, "O10": {"Vzz_1e21_V_per_m2": 1.72, "asymmetry": 0.99, "isotope": "17O", "quadrupole_coupling_size_MHz": 1.06, "highest_NQR_line_MHz": 0.282}}}, "structure": {"cell": {"a": 16.749, "b": 5.124, "c": 10.688}, "sites": [["Ca", "4a", 0.1059, 0.2094, 0], ["Ca", "4a", 0.1096, 0.2089, 0.3517], ["Ca", "4a", 0.2087, 0.2294, 0.6612], ["Zn", "4a", 0.0797, 0.6485, 0.5221], ["Al", "4a", 0.0302, 0.1361, 0.6748], ["Al", "4a", 0.0754, 0.6338, 0.8207], ["Al", "4a", 0.1646, 0.764, 0.1718], ["Al", "4a", 0.248, 0.7038, 0.9209], ["O", "4a", 0.0045, 0.5098, 0.9235], ["O", "4a", 0.0579, 0.4666, 0.6806], ["O", "4a", 0.0716, 0.9293, 0.1721], ["O", "4a", 0.0719, 0.9749, 0.8078], ["O", "4a", 0.0851, 0.0151, 0.5471], ["O", "4a", 0.1656, 0.4272, 0.1715], ["O", "4a", 0.1697, 0.5087, 0.8622], ["O", "4a", 0.181, 0.4854, 0.4799], ["O", "4a", 0.212, 0.9115, 0.0408], ["O", "4a", 0.2143, 0.9076, 0.301]], "relaxed_in": "r²SCAN", "starting_structure": "a calculated one from the Materials Project"}, "ground_state": {"method": "r²SCAN", "program": "dft", "energy_above_hull_meV_per_atom": 9, "magnetic_order": "none"}, "notes_on_the_results": {"notes": ["By Löwdin's projections, Al1's p orbital along the axis of Vzz holds 0.45 electrons, and the two across it 0.41 each on average; Al2's p orbital along the axis of Vzz holds 0.41 electrons, and the two across it 0.43 each on average; Al3's p orbital along the axis of Vzz holds 0.44 electrons, and the two across it 0.41 each on average. These counts move charge from anions to cations, so they compare only between sites with like neighbours, and to about 0.03 electron. In our tests an imbalance of under 0.2 electron followed the gradient poorly.", "Where the asymmetry is near 1, Vzz's sign and axis say little."]}, "run_times": {"this_property": ["r²SCAN single point with electric field gradients (72 atoms, 48 k-points): 60 s on 16 vCPUs (AMD EPYC).", "r²SCAN single point (72 atoms, 48 k-points): 98 s on 16 vCPUs (AMD EPYC).", "Together these used 42 vCPU-minutes."]}}